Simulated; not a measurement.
{"formula": "Ta4RuC2", "space_group": "Cmcm", "property": "electric field gradients and quadrupole couplings", "method": {"name": "r²SCAN", "program": "dft", "known_error": "In our tests on 74 crystals, 83 quadrupole couplings of various elements lay typically 10% from the measured ones, and within 25% four times in five, though small ones can be far off."}, "notes": ["The gradients are for atoms at rest. Vzz is the tensor's principal value of largest size. A coupling is the size of eQVzz/h, for the isotope's tabulated quadrupole moment Q (Stone, IAEA, INDC(NDS)-0833, 2021). A site's number counts its element's sites in the structure's order.", "Spin–orbit coupling is left out, which can move the gradients at and beside Ta. In our tests it moved some heavy elements' by next to nothing, and Bi's in Bi₂Se₃ by over half."], "caution": "Some of these results are doubtful; see the notes after them.", "values": {"sites": {"Ta1": {"Vzz_1e21_V_per_m2": 21.3, "asymmetry": 0.19, "isotope": "181Ta", "quadrupole_coupling_size_MHz": 1636, "highest_NQR_line_MHz": 349}, "Ta2": {"Vzz_1e21_V_per_m2": -8.8, "asymmetry": 0.84, "isotope": "181Ta", "quadrupole_coupling_size_MHz": 674, "highest_NQR_line_MHz": 134}, "Ta3": {"Vzz_1e21_V_per_m2": -9.55, "asymmetry": 0.73, "isotope": "181Ta", "quadrupole_coupling_size_MHz": 732, "highest_NQR_line_MHz": 148}, "Ru": {"Vzz_1e21_V_per_m2": 8.57, "asymmetry": 0.84, "Vzz_axis": "along a", "isotope": "101Ru", "quadrupole_coupling_size_MHz": 95.3, "highest_NQR_line_MHz": 25.9}, "C": {"Vzz_1e21_V_per_m2": -0.31, "asymmetry": 0.32}}}, "structure": {"cell": {"a": 3.142, "b": 10.841, "c": 11.327}, "sites": [["Ta", "4a", 0, 0, 0], ["Ta", "4c", 0, 0.4177, 0.25], ["Ta", "8f", 0, 0.267, 0.6078], ["Ru", "4c", 0, 0.1045, 0.25], ["C", "8f", 0, 0.3655, 0.0604]], "relaxed_in": "r²SCAN", "starting_structure": "a calculated one from the Alexandria database"}, "ground_state": {"method": "r²SCAN", "program": "dft", "energy_above_hull_meV_per_atom": 70, "magnetic_order": "none"}, "notes_on_the_results": {"notes": ["By Löwdin's projections, Ru's d orbitals hold 7.32 electrons, and dxy + dx²−y² − (dxz + dyz)/2 − dz² is +0.08, with z along the axis of Vzz. These counts move charge from anions to cations, so they compare only between sites with like neighbours, and to about 0.03 electron. A positive imbalance makes Vzz more positive, but uneven p orbitals, which aren't counted, often outweigh it.", "At Ta1, Ta2, Ta3 and C, a coarser mesh of k-points may change the gradient by up to a quarter, or by 0.04 × 10²¹ V/m² where it is small.", "Where the asymmetry is near 1, Vzz's sign and axis say little."]}, "run_times": {"this_property": ["r²SCAN single point with electric field gradients, 2 runs (14 atoms): 13 s (576 k-points) and 17 s (960 k-points) on 16 vCPUs (AMD EPYC).", "r²SCAN single point (14 atoms, 576 k-points): 16 s on 16 vCPUs (AMD EPYC).", "Together these used 12 vCPU-minutes."]}}